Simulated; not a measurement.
{"formula": "BaMnO3", "space_group": "P6_3cm", "property": "electronic permittivity and Born charges", "method": {"name": "HSE06 perturbation theory, with the ions held, on the structure from r²SCAN+U (U = 1.7 eV on Mn), in its magnetic order and averaged over that order's domains", "program": "dft", "known_error": "In our tests of HSE06 on 15 magnetic insulators, beside four in which it gave no value or didn't finish, the electronic permittivity was typically 6% from the measured one, and no crystal's mean error was much over 10%, except in two compounds of Eu, whose values were 20 and 51% too high."}, "notes": ["The indices and the reflectance, at normal incidence, hold well below the gap and above the vibrations, and the polarisability is by Clausius and Mossotti's relation. A single permittivity is a mean over directions, and the single index and the reflectance follow from the mean electronic permittivity. The principal indices are listed lowest first, and the birefringence is their spread.", "Tensors have x along a and y in the plane of a and b, and a Born tensor is that of the atom at its site's listed position, with a row for each direction of the field. An element's sites are numbered in the structure's order.", "The structure's stability wasn't tested in HSE06.", "The remaining notes are on the crystal's structure and ground state.", "In our tests on oxides, the gap in r²SCAN with a U missed measured ones by 0.5 eV on average, and was about as often too wide as too narrow.", "r²SCAN+U can choose the wrong magnetic order, or give one to a crystal that really has none."], "structure": {"cell": {"a": 9.906, "c": 4.868}, "sites": [["Ba", "6c", 0.3338, 0, 0], ["Mn", "2a", 0, 0, 0.1899], ["Mn", "4b", "1/3", "2/3", 0.2934], ["O", "6c", 0.1477, 0, 0.4378], ["O", "12d", 0.1856, 0.5188, 0.545]], "relaxed_in": "r²SCAN+U (U = 1.7 eV on Mn)", "starting_structure": "a calculated one from the Alexandria database"}, "values": {"electronic_permittivity": 4.53, "refractive_index": 2.13, "principal_refractive_indices": [1.95, 1.95, 2.444], "birefringence": 0.494, "reflectance_below_the_gap": 0.13, "electronic_polarisability_Å3_per_formula_unit": 8.89, "electronic_permittivity_tensor": [[3.8, 0, 0], [0, 3.8, 0], [0, 0, 5.97]], "born_charges_e": [{"site": "Ba", "mean": 2.97, "tensor": [[3.16, 0, -0.17], [0, 3.16, 0], [-0.03, 0, 2.59]]}, {"site": "Mn1", "mean": 3.5, "tensor": [[2.01, 0, 0], [0, 2.01, 0], [0, 0, 6.5]]}, {"site": "Mn2", "mean": 3.5, "tensor": [[1.99, 0, 0], [0, 1.99, 0], [0, 0, 6.52]]}, {"site": "O1", "mean": -2.16, "tensor": [[-2.21, 0, 0.15], [0, -1.23, 0], [0.1, 0, -3.03]]}, {"site": "O2", "mean": -2.16, "tensor": [[-1.49, -0.4, 0.06], [-0.4, -1.95, 0.09], [0.04, 0.06, -3.04]]}]}, "ground_state": {"method": "r²SCAN+U", "program": "dft", "energy_above_hull_meV_per_atom": 0, "magnetic_order": "antiferromagnetic"}, "run_times": {"this_property": ["HSE06 single point (30 atoms, 16 k-points, spin-polarised): 95 s on 16 vCPUs (Intel Xeon).", "HSE06 DFPT permittivity and Born charges with their ground state (30 atoms, 16 k-points, further k-points of its own for the field's response, spin-polarised): 9.0 min on 32 vCPUs (AMD EPYC).", "Together these used 5.2 vCPU-hours."]}}